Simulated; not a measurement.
{"formula": "Cs2HgSn3S8", "space_group": "P2_12_12_1", "property": "relaxed structure and ground state", "method": {"name": "LDA", "program": "dft", "in_general": "The crystal is relaxed with density functional theory in a plane-wave PAW code, using LDA, the local density approximation, with spin. DFT starts from a learned potential's guess (PET-MAD or PET-OMat) where that lies near the starting structure, and from the starting structure too where the guess goes far. A few collinear magnetic orders are tried wherever a moment survives, and the relaxation keeps the starting symmetry unless such an order lowers it. All this is at 0 K, for perfectly ordered crystals, without zero-point energy, spin–orbit coupling, a Hubbard U or long-range dispersion forces.", "caveats": ["Its PAW files were made for PBE, and in tests two programs' LDA formation energies typically differed by 0.01 eV per atom, and by 0.02 in oxides."]}, "values": {"volume_Å3_per_atom": 27.75, "density_g_per_cm3": 4.61, "formation_energy_eV_per_atom": -0.63, "band_gap_eV": 1.29, "least_direct_gap_eV": 1.29, "magnetic_order": "none"}, "structure": {"cell": {"a": 7.524, "b": 11.701, "c": 17.654}, "sites": [["Cs", "4a", 0.2287, 0.181, 0.1621], ["Cs", "4a", 0.2469, 0.1248, 0.55], ["Hg", "4a", 0.0206, 0.9965, 0.3475], ["Sn", "4a", 0.0107, 0.4803, 0.6534], ["Sn", "4a", 0.2305, 0.4162, 0.9842], ["Sn", "4a", 0.2401, 0.4423, 0.3234], ["S", "4a", 0.0138, 0.1102, 0.7381], ["S", "4a", -0.0028, 0.6227, 0.552], ["S", "4a", 0.03, 0.8772, 0.227], ["S", "4a", 0.0392, 0.8624, 0.4582], ["S", "4a", 0.2357, 0.8564, 0.8538], ["S", "4a", 0.2337, 0.6336, 0.1633], ["S", "4a", 0.2341, 0.6198, 0.955], ["S", "4a", 0.2482, 0.6457, 0.3539]], "relaxed_in": "LDA", "starting_structure": "a measured one from the Crystallography Open Database", "before_relaxation": {"space_group": "P2_12_12_1", "cell": {"a": 7.667, "b": 12.341, "c": 17.901}, "sites": [["Cs", "4a", 0.2379, 0.1837, 0.1593], ["Cs", "4a", 0.2458, 0.1368, 0.5541], ["Hg", "4a", 0.0301, 0.9951, 0.3503], ["Sn", "4a", 0.0148, 0.4811, 0.6516], ["Sn", "4a", 0.231, 0.4269, 0.9842], ["Sn", "4a", 0.2344, 0.4534, 0.3196], ["S", "4a", 0.0041, 0.0988, 0.7388], ["S", "4a", 0.0041, 0.6121, 0.5509], ["S", "4a", 0.0246, 0.8854, 0.2294], ["S", "4a", 0.0326, 0.871, 0.4628], ["S", "4a", 0.2288, 0.8666, 0.854], ["S", "4a", 0.231, 0.6222, 0.1593], ["S", "4a", 0.2383, 0.6161, 0.9473], ["S", "4a", 0.2402, 0.6425, 0.3586]]}}, "measured": ["Measured at an unlisted temperature: a = 7.667 Å, b = 12.341 Å and c = 17.901 Å (Morris et al., Chemistry of Materials, 2013; COD 4001814). The relaxed volume is 8.2% smaller. In the measured cell, the relaxed fractional coordinates put every atom within 0.17 Å of its measured place. One Cs atom's nearest Cs in the measured crystal lies at 4.38 Å, and in the relaxed one those two lie 4.09 Å apart. Either the calculation or the measurement may be at fault, since published coordinates are often much less sure than the cell."], "notes_on_the_results": {"notes": ["Relaxed Cs₂HgSn₃S₈: space group P2_12_12_1, 56 atoms in the primitive cell, 27.75 Å³ per atom, 4.61 g/cm³", "Neighbours: Cs1 has 11 S at 3.42 to 4.20 Å, 1 Cs at 4.09 Å, 2 Hg at 4.14 and 4.22 Å and 2 Sn at 4.18 Å [1 more S at 4.68 Å]. Cs2 has 9 S at 3.43 to 3.91 Å. Hg has 4 S at 2.50 to 2.54 Å [HgS₄ tetrahedron, angles 97 to 120°]. Sn1, Sn2 and Sn3 have 4 S at 2.35 to 2.45 Å [SnS₄ tetrahedron, angles 94 to 119°]. S1, S2 and S7 have 2 Sn at 2.41 to 2.45 Å (85 to 101° apart) and 3 Cs at 3.43 to 4.20 Å. S3 has 1 Sn at 2.35 Å, 1 Hg at 2.54 Å (Sn–S–Hg 97°) and 3 Cs (1 at 3.55, 1 at 3.59 and 1 at 4.02 Å). S4 has 1 Sn at 2.35 Å, 1 Hg at 2.51 Å (Sn–S–Hg 97°) and 3 Cs (1 at 3.62, 1 at 3.81 and 1 at 4.03 Å). S5 has 1 Sn at 2.36 Å, 1 Hg at 2.52 Å (Sn–S–Hg 99°) and 2 Cs at 3.42 and 3.47 Å. S6 has 1 Sn at 2.35 Å, 1 Hg at 2.50 Å (Sn–S–Hg 105°) and 1 Cs at 3.46 Å. S8 has 2 Sn at 2.42 and 2.44 Å (85° apart) and 2 Cs at 3.62 and 3.97 Å. The shortest Sn–Sn distance is 3.30 Å and Hg–Sn 3.64 Å.", "Formation energy: −0.630 eV per atom, from bcc Cs (space group Im-3m), solid Hg (space group R-3m), white Sn (space group I4_1/amd; LDA puts this form 18 meV per atom lower than grey Sn) and orthorhombic S₈ (space group Fddd).", "Magnetism: no moments survive from a start with parallel spins.", "Band gap (LDA): 1.29 eV, direct, at Γ."]}, "run_times": {"this_calculation": ["The learned potential PET-MAD, first guess at the structure, which DFT may not use (56 atoms): 11 s on 4 vCPUs (Intel Xeon).", "LDA single point, 2 runs (56 atoms): 26 s (8 k-points, spin-polarised) and 94 s (36 k-points) on 16 vCPUs.", "LDA relaxation, 2 runs (56 atoms, 8 k-points): 15 s (2 steps) and 46 s (9 steps) on 16 vCPUs (AMD EPYC).", "LDA single point with band energies, 4 runs (56 atoms, 8 k-points): from 20 s (bands at 4 k-points) to 85 s (bands at 27 k-points) on 16 vCPUs, summing to 2.7 min.", "Together these used 92 vCPU-minutes."]}}